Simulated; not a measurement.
{"material": "amorphous W₆₁Si₂₇Mg₁₂", "family": "amorphous metals", "design": {"base": "W", "second": "Si", "second_percent": 27, "third": "Mg", "third_percent": 12, "fourth": null, "fourth_percent": 0}, "nominal_atomic_percent": {"Mg": 12.0, "Si": 27.0, "W": 61.0}, "method": "The learned potential PET-MAD-S 1.6 cooled 6 melts of about 100 atoms (starting temperature 2900 to 3300 K) at 31 to 36 K/ps, with its pressure corrected to DFT's, to 45% of their starting temperature, and then to 300 K in a few ps. r²SCAN then relaxed each glass's atoms and volume at 0 K. So fast a quench leaves more disorder than a real glass has, and the composition may really crystallise or unmix. VASP then calculated the cells in r²SCAN at one k-point, without spin. A cell counts as relaxed if no force is over 0.15 eV/Å. A learned potential proposes how the ions follow a strain, and directions in which it slides are pinned. That can leave one cell's modulus a fifth too high. The moduli are Voigt's averages, an upper bound. Neighbours are counted within the mean of their solid-angle shells, and their means are over the atoms. The mean bond length averages each kind of bond's median. In the list of neighbours alone, the pairs of Mg with any metal are instead counted up to the first minimum in each pair's radial distribution function, pooled over our metallic glasses: 4.00 Å for Mg–Mg and 3.88 Å for Mg–W. Those minima are broad, and cutoffs that were 0.1 Å shorter would lower the count around Mg by 2%. The longest of those pairs needn't touch. The solid-angle shells leave out a large atom's furthest neighbours, so the mean coordination number is under this list's average of 12.4, and the mean bond length is shorter than it would be over this list's pairs. Counts up to those minima weren't in the check against measurements. The formation energy is from the elements' crystals and molecules, whose runs had their own cutoff and k-meshes, with no correction.", "check_against_measurements": {"summary": "Against measurements on amorphous metals, this method's mean error, and its root-mean-square error in a change, were: density 3% high and 9% (31 cases); Young's modulus 9% low and 17% (58 cases, and 2 with no value). Over amorphous materials of all sorts, they were 1% high and 2% for 50 bond lengths, and 1% high and 13% for 53 coordination numbers. No formation energy or thermal conductivity was compared. Magnetisations were compared almost only for alloys rich in Fe, Co and Ni. The spins start parallel, so a dilute alloy can keep a moment here and really be no ferromagnet, as Co₄₅Y₅₅ did, with 0.12 T.", "properties": {"density": {"bar": "missed, with an error in a change of 9%, against a bar of 5.5% and 80% for predicting no change", "least_change_taken_as_resolved": "10%"}, "Young's modulus": {"bar": "missed, with an error in a change of 17% (20% among films), against a bar of 11% and 81% for predicting no change", "least_change_taken_as_resolved": "22%"}}}, "caution": "Some of these results are doubtful; see the notes after them.", "density_g_per_cm3": {"mean": 12.821, "standard_error": 0.033, "cells": 6}, "youngs_modulus_gpa": null, "mean_coordination": {"mean": 12.143, "standard_error": 0.057, "cells": 6}, "mean_bond_length_angstrom": {"mean": 2.825, "standard_error": 0.004, "cells": 6}, "formation_energy_ev_per_atom": {"mean": 0.201, "standard_error": 0.003, "cells": 6}, "reuss_lower_bound_on_youngs_modulus_gpa": null, "neighbours": {"Mg": {"Mg": {"number": 3.361, "median_distance_angstrom": 3.181}, "Si": {"number": 3.542, "median_distance_angstrom": 2.822}, "W": {"number": 7.264, "median_distance_angstrom": 3.051}}, "Si": {"Mg": {"number": 1.574, "median_distance_angstrom": 2.822}, "Si": {"number": 1.457, "median_distance_angstrom": 2.849}, "W": {"number": 7.414, "median_distance_angstrom": 2.618}}, "W": {"Mg": {"number": 1.429, "median_distance_angstrom": 3.051}, "Si": {"number": 3.281, "median_distance_angstrom": 2.618}, "W": {"number": 8.284, "median_distance_angstrom": 2.913}}}, "notes_on_the_results": {"why_null": "Values of youngs_modulus_gpa and reuss_lower_bound_on_youngs_modulus_gpa that aren't known to be sound are left out.", "remarks": ["For Si–Si, over half of the pairs counted lie more than 0.4 Å beyond the sum of their covalent radii, so the figures may take in near contacts as well as bonds."]}, "run_times": ["melt and quench on the learned potential PET-MAD-S 1.6 (with VASP's single points, to correct its pressure), 6 runs (100 atoms): 4,947 to 7,666 s each on 4 vCPUs (AMD EPYC).", "r²SCAN relaxation in VASP, 6 runs (100 atoms): 1,213 to 2,140 s each on 16 vCPUs (AMD EPYC).", "r²SCAN elastic constants in VASP, 6 runs (100 atoms): 1,824 to 6,796 s each on 16 vCPUs (AMD EPYC)."]}